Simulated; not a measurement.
{"formula": "MgAl2O4", "space_group": "Fd-3m", "property": "the electronic and static permittivities, Born charges and optical vibrations at Γ", "method": {"name": "the dielectric response, starting from the crystal as relaxed in B3LYP", "program": "our DFT code", "run_in": "B3LYP", "as_run": ["Our DFT code calculated the response to a field and the vibrations at Γ by perturbation theory in B3LYP, for the relaxed crystal."], "by_quantity": ["birefringence: B3LYP, of the electrons alone, at long wavelengths; in size", "refractive index: B3LYP, of the electrons alone, at long wavelengths"], "in_general": "Perturbation theory gives the electronic permittivity and, except in most magnets, the Born charges. Where it can't take the ground state's functional, another stands in. Harmonic vibrations give the ions' part. Against measurements, r²SCAN's electronic permittivity was typically 5% off (HSE06's 2%), at worst 31% high or 66% low, and the top frequency 3%. Across 120 crystals, r²SCAN's static permittivity was typically 4% off below 20, and 21% above. Our DFT code gives the electrons' response and force constants. A repeat uses VASP. Our own scripts take slopes where runs give only forces or Berry phases, impose symmetry and sum rules, find the modes, and apply Gonze and Lee's formulas."}, "notes": ["Our DFT code calculated the response to a field and the vibrations at Γ by perturbation theory in B3LYP, for the relaxed crystal."], "structure": {"origin_choice": 2, "cell": {"a": 8.119}, "sites": [["Mg", "8a", 0.125, 0.125, 0.125], ["Al", "16d", 0.5, 0.5, 0.5], ["O", "32e", 0.2636, 0.2636, 0.2636]], "relaxed_in": "B3LYP", "starting_structure": "a measured one from the Crystallography Open Database"}, "values": {"electronic_permittivity": 2.84, "static_permittivity": 8.2, "refractive_index": 1.684, "birefringence": 0, "lowest_optical_vibration_at_Γ_in_cm⁻¹": 265, "highest_vibration_at_Γ_without_the_longitudinal_shift_in_cm⁻¹": 766, "highest_vibration_at_Γ_with_the_longitudinal_shift_in_cm⁻¹": 849}, "notes_on_the_results": {"notes": ["Electronic permittivity ε∞, with the ions held: 2.84. Well below the gap and above the vibrations, the mean gives a refractive index of 1.684.", "Born charges in e, as means over directions: Mg +2.04, Al +2.82 (principal values +2.54, +2.54 and +3.38), O −1.92.", "Static permittivity, with the ions free and the cell held: 8.24. Of the 5.41 that the ions add to the mean, 4.58 comes from the vibration at 458 cm⁻¹ (kinetic energy 50% Al and 45% O) and 0.60 from that at 659 cm⁻¹ (57% O and 42% Al). The lowest vibration that adds 0.1 or more is at 312 cm⁻¹ (52% Mg, 29% Al and 19% O), and adds 0.21. The polar vibrations' mean frequency, weighted by what each adds and taken over inverse squares, is 461 cm⁻¹.", "Optical vibrations at Γ, without the longitudinal shift, in cm⁻¹: 265 (×3), 312* (×3), 314 (×3), 334 (×3), 385 (×2), 400 (×2), 442 (×3), 458* (×3), 549 (×3), 575* (×3), 604 (×2), 653, 659* (×3), 664 (×3), 751, 766. Those marked * are infrared-active. The lowest one's kinetic energy is 85% Al and 15% O, and the highest one's 100% O. With the field that a long polar wave brings, the highest frequency in any direction is 849 cm⁻¹, and that vibration's kinetic energy is 56% O and 37% Al."]}, "run_times": {"this_calculation": ["Our DFT code, B3LYP DFPT Γ-point phonons with their ground state (14 atoms, 4×4×4 k-mesh): 1.9 min on 16 vCPUs (Intel Xeon).", "Our DFT code, B3LYP single point (14 atoms, 16 k-points): 5 s on 16 vCPUs (Intel Xeon).", "Our DFT code, B3LYP DFPT permittivity and Born charges with their ground state, 2 runs (14 atoms): 12 s (16 k-points) and 3.4 min (4×4×4 k-mesh) on 16 vCPUs (Intel Xeon).", "Together these used 89 vCPU-minutes."]}}